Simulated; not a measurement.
{"title": "Br₂ breaking the Ge–Ge dimer bond of (*Ge)₂(*GeH)GeH, on Ge(100)-(2×1), with one H on each dimer atom", "sort": "cleavage of a dimer bond", "process": "chemical etching, by neutral molecules or atoms in a vacuum, with no ions, light or solvent", "equation": "(*Ge)₂(*GeH)GeH + Br₂(g) → (*Ge)₂GeHBr + *GeHBr", "notation": "A star marks an atom that is bound to the rest of the solid, a dot a dangling bond, and (g) one molecule or atom in the gas.", "surface": "Ge(100)-(2×1), with one H on each dimer atom.", "molecules": ["Br₂, bromine"], "series": [{"series": "A molecule breaks one of a surface atom's bonds (the proton's relay: none; the surface: Ge(100)-(2×1), with one H on each dimer atom; the site: 1; the bond: to *GeH (a dimer bond); the atom's end groups: H; the atom's bonds to the solid: 3)", "what_changes": "the etchant", "here": "Br₂"}, {"series": "A molecule breaks one of a surface atom's bonds (the etchant: Br₂; the proton's relay: none; the surface: Ge(100)-(2×1), with one H on each dimer atom; the site: 1; the atom's end groups: H; the atom's bonds to the solid: 3; the kind of bond: one to the solid)", "what_changes": "the bond", "here": "to *GeH (a dimer bond)"}, {"series": "A molecule breaks one of a surface atom's bonds (the etchant: Br₂; the proton's relay: none; the surface: Ge(100)-(2×1), with one H on each dimer atom; the site: 1; the bond: to *GeH (a dimer bond); the atom's bonds to the solid: 3)", "what_changes": "the atom's end groups", "here": "H"}, {"series": "A molecule breaks one of a surface atom's bonds (the etchant: Br₂; the proton's relay: none; the atom's end groups: H; the atom's bonds to the solid: 3; the kind of bond: one to the solid)", "what_changes": "the surface and its site, and where an atom has unlike bonds the one that breaks", "here": "Ge(100)-(2×1), with one H on each dimer atom; site 1; (*Ge)₂(*GeH)GeH; bond to *GeH (a dimer bond)"}], "method": {"slab": "The slab was cut from the bulk crystal, with 7 atomic layers and an H-capped back. The lowest 2 layers and their H are held. For this record DFT relaxed all but the 32 held atoms of the slab's 80 (Ge₅₆H₂₄), in a periodic cell of 11.31 by 11.31 Å at 90° (1.28 nm²) that is 27.5 Å high. The cell's sides and the held atoms' places were set beforehand, with our DFT code, another plane-wave PAW code.", "dft": "Plane-wave PAW DFT in VASP 6.6.1, with a cutoff of 500 eV, a 2×2 mesh of k-points shifted from Γ by 0.5 and 0.5 of a step, Gaussian smearing of 0.01 eV and a dipole correction. Each gas is one molecule in a box, at the same cutoff. The PAW datasets are VASP's Br_GW, Ge_GW, Ge_d and H_GW, whose projectors are applied in real space on slabs. Of an element's two, the one with the d shell as valence is for its atoms in the bonds that the search named, those that leave, those bound to N, O or F before the step, and a gas's. Structures were converged on r²SCAN+rVV10's own forces, to 0.03 eV/Å unless a doubt says otherwise, by our optimiser, in which a learned potential only chooses the next point. Each energy is then a single point from a fresh start, with its total moment held at a whole number. Where a closed shell on a slab had orbitals that polarise easily, or a narrow gap, a start with opposed moments was tried too, and a triplet if that won, if the gap was narrow or, in r²SCAN+rVV10, if one atom had filled and empty levels close together. A molecule with a small gap was tried at other total moments. Other methods began from r²SCAN+rVV10's moments, and on a slab kept an open shell's total. The lowest state is given, and that search can miss a lower one. The values in HSE06-D3(BJ), rev-vdW-DF2 and RPBE are such single points on r²SCAN+rVV10's structures, and not those methods' own minima or saddles. RPBE has no dispersion term, so can put a state that dispersion binds, as it does a large adsorbed molecule, far too high. Short launches in RPBE start each run, seed its spins, and print the charges of r²SCAN+rVV10's orbitals, which they then hold still. Their energies and forces, of which VASP can warn, aren't used. HSE06's exact exchange is on VASP's coarser grid (PRECFOCK = Fast), which by an estimate puts about 1% of such cases off by 0.02 to 0.05 eV, or over 10% of a small value.", "search": "Paths were searched with the potential PET-MAD (PET-MAD-S 1.6, learned from r²SCAN without spin), with D3(BJ) added. From 1 choice of reacting atoms it relaxed 99 poses with the bonds half made, tried to climb from 7 of them to saddles, and drove the bonds from 10 other starts, and found 15 paths, repeats included. 3 of the lowest paths were then tried in DFT. A path, or another reaction altogether, may exist. Beside those counts, a second search from 25 new starts, with another learned potential, offered DFT one further path. Paths that begin after some other reaction were refused. That was so for 1 of the first search's tries, so another reaction may come first. Products with no other broken bond were also sought from every side of the bond. In a further try DFT started again from 1 saddle of earlier searches, with the product at any like bond now counting. Of 1 start, none gave the step's new bonds with no other change, and 1 took the etchant to another atom or bond.", "zero_point_terms": "They are harmonic, from the vibrations of 10 atoms at and around the reacting bonds, with all the others held. DFT's are from central differences of 0.03 Å, which soften the turning of an X–H, so that a free H₂'s or HF's reads up to about 200i cm⁻¹. "}, "known_errors": ["Where 17 saddles from the same search were set against experiments, mostly for small molecules on silicon and metals, r²SCAN+rVV10's energy from the gas was off by 0.38 eV on average (70% of their mean size), and too low in 16. Against seven measured activation energies of eliminations from silanes, halodisilanes and germanes in the gas, r²SCAN+rVV10 with zero-point terms was off by 0.18 eV on average (8%), and missed our mark on the changes between like reactions (0.28 eV off, or about 100% of their mean size). On those molecules ωB97M-V (7%) and CCSD(T) (5%) met our marks. The highest step of one atom's removal didn't predict the measured activation energies of eight whole etches of Si and SiO₂, and missed our mark. Three of those, all by halogens or their atoms, had a stage for which no path to a stable product was found, and the other five were off by 0.8 eV on average (about 80%). These checks, and any counts of repeated searches, are from calculations in our DFT code, another code. The quickest 26 of 28 steps that were searched afresh in both codes had the same sort of outcome, though in one a search found only a part of the path. Their r²SCAN+rVV10 barriers and other energies differed by a mean 0.018 eV (under 2%), and by at most 0.05 eV but for two reaction energies (0.13 and 0.28 eV), whose searches probably found different products. The other 2 weren't compared.", "In a random 44 steps with a whole barrier, a harder search from another seed moved that by a mean 0.04 eV (3%), and lowered no highest saddle by over 0.05 eV, but in two it found only a barrier 0.3 or 0.5 eV (5 or 48%) higher. Of eight with a partial or stray path, it lowered one by 1.05 eV (75% of those barriers' mean). Of 11 with no barrier, it gave a saddle in one. ", "Energies are electronic ones, extrapolated to no smearing, with no zero-point, thermal or entropy terms and no spin–orbit coupling. They hold for this slab and coverage, and the slab's size wasn't varied for this case."], "doubts": ["In this step both of the molecule's halves form new bonds. A step in which one atom is taken and the rest escapes as a radical wasn't searched, and may be easier."], "reacting_bonds": {"mechanism_searched": "The reacting Ge atom gains Br, and the Ge atom from which it parts gains Br.", "where_the_product's_search_began": "directly", "bonds_to_form": ["Ge49–Br81", "Ge52–Br82"], "bonds_to_break": ["Br81–Br82", "Ge49–Ge52"]}, "outcome": "No path for this step was found, so the barrier is unknown. The search ended thus: “It reacted in another way first.” The product is the lowest that a separate search with the potential found, relaxed by DFT.", "values": [{"quantity": "barrier", "definition": "No path was found.", "eV": null}, {"quantity": "adsorption energy", "definition": "The energy of the adsorbed complex less that of the reactants apart. It's negative where the gas binds, before it reacts. Only places near the reacting sites were searched.", "eV": {"r²SCAN+rVV10": -0.37, "HSE06-D3(BJ)": -0.39, "rev-vdW-DF2": -0.42, "RPBE": -0.01}, "agreement": "The slab's 3 methods with dispersion agree on the sign, and span 0.05 eV, or 14% of r²SCAN+rVV10's value.", "zero_point_term_to_add_eV": {"r²SCAN+rVV10": 0.01}}, {"quantity": "reaction energy", "definition": "The energy of the surface after the step less that of the reactants apart. It's negative where the step releases energy.", "eV": {"r²SCAN+rVV10": -2.41, "HSE06-D3(BJ)": -2.49, "rev-vdW-DF2": -2.24, "RPBE": -1.53}, "agreement": "The slab's 3 methods with dispersion agree on the sign, and span 0.25 eV, or 10% of r²SCAN+rVV10's value. RPBE, without dispersion, has the same sign as r²SCAN+rVV10.", "zero_point_term_to_add_eV": {"r²SCAN+rVV10": 0.04}}], "states": {"about": "All of these are r²SCAN+rVV10's, unless a key names another method. An atom's number is its place in the cell, and a bonded neighbour is any atom within about 1.3 times the sum of the covalent radii, which at a saddle can be a mere contact. Energies count from the surface before the step, with any arriving gas far away. Stiff vibrations are the harmonic ones above 1300 cm⁻¹, of the atoms around the reacting bonds alone. A slab's gap and edges are those of the whole thin slab at its k-points, surface states and underside included, so they aren't the material's own. Those points omit Γ, so they can overstate even the slab's gap, and serve only to compare states. Where a molecule has no bound empty level, its LUMO is a state of its box. The dipole is the whole cell's, and is positive where its positive end is on top. Bader's charges are left out where their basins were doubtful, and on a slab with covalent bonds between like atoms, where their signs can mislead. Hirshfeld's are on another scale, and are usually several times smaller. ", "in_order": [{"state": "the surface before the step", "is": "a minimum", "lengths_Å": {"Ge49–Ge52": 2.5}, "stiff_vibrations_per_cm": [2048, 2055], "bonded_neighbours_Å": {"Ge49": "H73 1.54, Ge41 2.45, Ge42 2.45, Ge52 2.50", "Ge52": "H76 1.54, Ge44 2.45, Ge45 2.45, Ge49 2.50"}, "hirshfeld_charges_e": {"Ge49": 0.06, "Ge52": 0.06}, "gap_eV": {"r²SCAN+rVV10": 1.38, "HSE06-D3(BJ)": 1.74}, "band_edges_from_the_vacuum_eV": {"r²SCAN+rVV10": {"highest_filled": -4.92, "lowest_empty": -3.54}, "HSE06-D3(BJ)": {"highest_filled": -5.11, "lowest_empty": -3.37}}, "dipole_e_Å": -0.02}, {"state": "the arriving gas", "is": "a molecule of Br₂", "lengths_Å": {"Br81–Br82": 2.29}, "bonded_neighbours_Å": {"Br81": "Br82 2.29", "Br82": "Br81 2.29"}, "hirshfeld_charges_e": {"Br81": 0.0, "Br82": 0.0}, "homo_lumo_gap_eV": {"r²SCAN+rVV10": 2.64, "HSE06-D3(BJ)": 3.7}}, {"state": "the adsorbed complex", "is": "a minimum off the path, the lowest that was found with the gas whole, which may lie at another site", "energy_eV": -0.37, "lengths_Å": {"Br81–Br82": 2.37, "Br81–H74": 2.11, "Br81–Ge50": 3.18}, "stiff_vibrations_per_cm": [2065, 2086], "bonded_neighbours_Å": {"Ge50": "H74 1.59, Ge42 2.45, Ge47 2.45, Ge53 2.50", "H74": "Ge50 1.59", "Br81": "Br82 2.37", "Br82": "Br81 2.37"}, "hirshfeld_charges_e": {"Ge50": 0.06, "H74": -0.06, "Br81": 0.03, "Br82": -0.08}, "gap_eV": {"r²SCAN+rVV10": 1.04, "HSE06-D3(BJ)": 1.51}, "dipole_e_Å": -0.37}, {"state": "the surface after the step", "is": "a minimum", "energy_eV": -2.41, "lengths_Å": {"Ge49–Br81": 2.34, "Ge52–Br82": 2.33, "Br81–Br82": 3.48, "Ge49–Ge52": 4.79}, "stiff_vibrations_per_cm": [1998, 2036], "bonded_neighbours_Å": {"Ge49": "H73 1.55, Br81 2.34, Ge42 2.45, Ge41 2.45", "Ge52": "H76 1.54, Br82 2.33, Ge44 2.43, Ge45 2.43", "Br81": "Ge49 2.34", "Br82": "Ge52 2.33"}, "hirshfeld_charges_e": {"Ge49": 0.12, "Ge52": 0.13, "Br81": -0.13, "Br82": -0.11}, "gap_eV": {"r²SCAN+rVV10": 1.5, "HSE06-D3(BJ)": 1.86}, "band_edges_from_the_vacuum_eV": {"r²SCAN+rVV10": {"highest_filled": -5.38, "lowest_empty": -3.89}, "HSE06-D3(BJ)": {"highest_filled": -5.58, "lowest_empty": -3.72}}, "dipole_e_Å": -0.35}]}, "structures": {"about": "Positions in Å of the reacting groups and the atoms that hold them, with the vacuum along +z. The minima and saddles are r²SCAN+rVV10's. The slab is periodic in its plane, so two bonded atoms may be printed a cell apart.", "the surface before the step": "Ge41 4.33 4.16 14.02; Ge42 7.15 6.98 14.02; Ge44 6.99 1.49 14.02; Ge45 9.82 4.32 14.02; Ge49 6.19 5.12 15.28; Ge52 7.96 3.36 15.28; H73 5.81 5.50 16.73; H76 8.34 2.98 16.73", "the surface after the step": "Ge41 4.25 4.16 14.06; Ge42 7.15 7.06 14.06; Ge44 7.01 1.42 14.00; Ge45 9.90 4.30 14.01; Ge49 5.27 6.05 15.25; Ge52 8.65 2.66 15.30; H73 4.19 7.12 14.95; H76 9.65 1.66 15.93; Br81 5.17 6.14 17.58; Br82 7.61 3.70 17.09"}, "run_times": ["search for the step's paths with the learned potential PET-MAD and D3(BJ), 2 runs (82 atoms): 606 to 2,048 s each on 16 vCPUs (AMD EPYC, Intel Xeon).", "starts for a second search with the learned potential PET-MAD and D3(BJ), 2 runs (82 atoms): 151 to 166 s each on 8 vCPUs (AMD EPYC, Intel Xeon).", "searches for saddles and their ends with a learned potential, and not DFT, 2 runs (82 atoms): 67 to 162 s each on one shared H100.", "single points on a second search's paths with the learned potential PET-MAD and D3(BJ), 2 runs (82 atoms): 31 to 32 s each on 4 vCPUs (AMD EPYC, Intel Xeon).", "r²SCAN+rVV10 relaxation in VASP, with the learned potential PET-MAD choosing the steps, 9 runs (80 to 82 atoms): 402 to 2,053 s each on 32 vCPUs (AMD EPYC, Intel Xeon).", "r²SCAN+rVV10 single point in VASP, after a rough start in RPBE, 12 runs (80 to 82 atoms): 289 to 2,075 s each on 32 vCPUs (AMD EPYC, Intel Xeon).", "r²SCAN+rVV10 relaxation of a molecule in VASP, with the learned potential PET-MAD choosing the steps (2 atoms): 223 s on 8 vCPUs (AMD EPYC).", "r²SCAN+rVV10 single point of a molecule in VASP, after a rough start in RPBE (2 atoms): 199 s on 8 vCPUs (AMD EPYC).", "r²SCAN+rVV10 search for saddles and their ends in VASP, with the learned potential PET-MAD choosing the steps, 2 runs (82 atoms): 14,415 to 47,180 s each on 32 vCPUs (AMD EPYC).", "search for the lowest product with the learned potential PET-MAD and D3(BJ) (82 atoms): 359 s on 16 vCPUs (AMD EPYC).", "rev-vdW-DF2 single point of a molecule in VASP, after a rough start in RPBE (2 atoms): 129 s on 8 vCPUs (Intel Xeon).", "RPBE single point of a molecule in VASP, after a rough start in RPBE (2 atoms): 41 s on 8 vCPUs (AMD EPYC).", "HSE06-D3(BJ) single point of a molecule in VASP, after a rough start in RPBE (2 atoms): 54 s on 8 vCPUs (Intel Xeon).", "rev-vdW-DF2 single point in VASP, after a rough start in RPBE, 6 runs (80 to 82 atoms): 203 to 1,411 s each on 16 vCPUs (AMD EPYC, Intel Xeon).", "RPBE single point in VASP, after a rough start in RPBE, 6 runs (80 to 82 atoms): 141 to 813 s each on 16 vCPUs (AMD EPYC, Intel Xeon).", "HSE06-D3(BJ) single point in VASP, after a rough start in RPBE, 6 runs (80 to 82 atoms): 483 to 21,637 s each on 32 vCPUs (AMD EPYC, Intel Xeon).", "r²SCAN+rVV10 force constants by finite differences in VASP, 7 runs (80 to 82 atoms): 2,608 to 10,251 s each on 32 vCPUs (AMD EPYC, Intel Xeon).", "r²SCAN+rVV10 force constants by finite differences in VASP (2 atoms): 281 s on 8 vCPUs (AMD EPYC).", "search for open lines to the bond with the learned potential PET-MAD and D3(BJ) (82 atoms): 332 s on 16 vCPUs (AMD EPYC).", "r²SCAN+rVV10 search for a direct attack in VASP, with the learned potential PET-MAD choosing the steps (82 atoms): 3,946 s on 32 vCPUs (AMD EPYC).", "search for an intact product with the learned potential PET-MAD and D3(BJ) (82 atoms): 146 s on 16 vCPUs (Intel Xeon)."]}